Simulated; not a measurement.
{"formula": "Mg2V4O9", "space_group": "C2/c", "property": "magnetic ground state among collinear orders", "method": {"name": "r²SCAN", "program": "dft", "known_error": "On oxides and halides that come out as metals without a U in our tests, it told rightly whether a magnet has a net moment or is an antiferromagnet in 25 of 44, and gave moments to 32 of 38 that have no magnetic order. Its competing phases and elements may have used any of our builds. Put on one zero, their energies agreed within 0.13 meV per atom in nine of ten, but about one magnetic run in fifty ended in another state."}, "notes": ["The moments are spins alone, and a site's is that within a sphere whose radius is about 0.4 of its atom's shortest bond.", "A label such as V1 counts that element's sites, in the structure's order.", "The polarisation is averaged over about 0.1 eV.", "Without a U, r²SCAN can turn an insulating oxide or halide with moments into a metal.", "r²SCAN can give a metal moments that are too large, or that the real one lacks, and can choose the wrong order."], "caution": "Some of these results are doubtful; see the notes after them.", "structure": {"cell": {"a": 8.646, "b": 4.998, "c": 13.709, "beta": 90.32}, "sites": [["Mg", "8f", -0.0015, 0.0086, 0.3528], ["V", "8f", 0.1623, 0.5058, 0.0176], ["V", "8f", 0.1648, 0.4885, 0.8139], ["O", "4e", 0, 0.3244, 0.25], ["O", "8f", 0.0079, 0.3557, 0.9163], ["O", "8f", 0.163, 0.1605, 0.7509], ["O", "8f", 0.1733, 0.2083, 0.4177], ["O", "8f", 0.1881, 0.1605, 0.0804]], "relaxed_in": "r²SCAN", "starting_structure": "a calculated one from the Alexandria database"}, "values": {"magnetic_order": "ferromagnetic", "kind_of_order_is_decided_in_this_method": true, "net_moment_μB_per_formula_unit": 6.0, "magnetisation_T": 0.47, "site_moments_μB": {"V1": 1.13, "V2": 1.19, "O1": -0.03, "O3": -0.05}, "spin_polarisation_at_fermi_level_percent": 100, "whole_band_gap_of_the_insulating_spin_eV": 3.95, "list_of_orders": [{"order": "parallel spins", "energy_meV_per_magnetic_atom": 0}, {"order": "spins opposed in half of the V1–V2 pairs at 2.79 Å, none of the V1–V1 pairs at 2.92 Å, half of the V1–V2 pairs at 3.66 Å, half at 3.69 Å and half at 3.73 Å", "energy_meV_per_magnetic_atom": 18.6}, {"order": "spins opposed in none of the V1–V2 pairs at 2.79 Å, half of the V1–V1 pairs at 2.92 Å, none of the V1–V2 pairs at 3.66 Å, half at 3.69 Å and half at 3.73 Å", "energy_meV_per_magnetic_atom": 33}, {"order": "spins opposed in all of the V1–V2 pairs at 2.79 Å, none of the V1–V1 pairs at 2.92 Å, all of the V1–V2 pairs at 3.66 Å, all at 3.69 Å and all at 3.73 Å", "energy_meV_per_magnetic_atom": 35}]}, "ground_state": {"method": "r²SCAN", "program": "dft", "energy_above_hull_meV_per_atom": 23}, "notes_on_the_results": {"notes": ["By their coarse meshes of k-points, the list's energies can be several meV off.", "This is the lowest state found from 19 collinear starts. The list's distances and energies, per V, are from rougher runs with fewer k-points, on the structure relaxed from parallel spins. The list leaves out further states, from +41 up.", "It is a half-metal, with its gap in the minority spin."]}}